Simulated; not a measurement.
{"formula": "CsRbPdS2", "space_group": "Imm2", "property": "band gap", "method": {"name": "HSE06, without phonons or spin–orbit coupling, but for the values that name the coupling", "program": "dft", "known_error": "In our tests on nine compounds of Pd, Pt or Ir without moments, none an oxide, fluoride or chloride, HSE06 missed the measured gap by 0.3 eV on average, either way."}, "notes": ["HSE06's band edges were sought on its k-mesh, at points where the ground state's bands lie at or near their edges, and where its own levels pointed to a narrower gap. So a place that symmetry doesn't fix is usually taken from those bands, and is only rough.", "Coordinates of k are in the reciprocal axes of the conventional cell."], "structure": {"cell": {"a": 3.671, "b": 7.409, "c": 10.054}, "sites": [["Cs", "2a", 0, 0, 0], ["Rb", "2a", 0, 0, 0.3803], ["Pd", "2b", 0, 0.5, 0.1885], ["S", "4d", 0, 0.2065, 0.6886]], "relaxed_in": "r²SCAN+rVV10", "starting_structure": "a calculated one from the Open Quantum Materials Database"}, "values": {"band_gap_eV": 2.21, "gap_type": "indirect", "valence_top_at": "Γ", "conduction_bottom_at": "near k = (0.29, 0.53, 0)", "least_direct_gap_eV": 2.74, "least_direct_gap_at": "zone-boundary point k = (0.5, 0.5, 0.5)", "band_gap_with_spin_orbit_eV": 2.2}, "ground_state": {"method": "r²SCAN+rVV10", "program": "dft", "energy_above_hull_meV_per_atom": 10, "band_gap_eV": 1.28, "magnetic_order": "none"}, "notes_on_the_results": {"notes": ["The gap with spin–orbit coupling is HSE06's, less the 0.01 eV that the coupling takes from the gap in r²SCAN on this structure."]}, "run_times": {"this_property": ["HSE06 single point with band energies (5 atoms, 135 k-points, bands at 8 k-points): 34 s on 16 vCPUs (Intel Xeon).", "r²SCAN single point, 2 runs (5 atoms): 8 s (72 k-points) and 16 s (288 k-points) on 4 vCPUs (Intel Xeon).", "r²SCAN single point with band energies, 2 runs (5 atoms, 72 k-points): 11 s (bands at 32 k-points) and 17 s (bands at 94 k-points) on 4 vCPUs (Intel Xeon).", "r²SCAN+SOC single point with band energies (5 atoms, 72 k-points, with a search for the band edges over many further k-points): 12 s on 16 vCPUs (Intel Xeon).", "Together these used 16 vCPU-minutes.", "Of these, the runs added for a study of the band edges with spin–orbit coupling (methods run: r²SCAN, r²SCAN+SOC) used 6.7 vCPU-minutes.", "A calculation may also rest on runs that weren't added for it."]}}